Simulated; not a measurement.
{"formula": "LaIrPdSi2", "space_group": "I-4m2", "property": "electric field gradients and quadrupole couplings", "method": {"name": "r²SCAN", "program": "our DFT code", "known_error": "These runs use's own PAW data, which differ from the ground state's."}, "notes": ["The gradients are for atoms at rest. Vzz is the tensor's principal value of largest size. A coupling is the size of eQVzz/h, for the isotope's tabulated quadrupole moment Q (Stone, IAEA, INDC(NDS)-0833, 2021).", "Spin–orbit coupling is left out, which can move the gradients at and beside Ir. In our tests it moved some heavy elements' by next to nothing, and Bi's in Bi₂Se₃ by over half."], "caution": "Some of these results are doubtful; see the notes after them.", "values": {"sites": {"La": {"Vzz_1e21_V_per_m2": -3.88, "asymmetry": 0.0, "isotope": "139La", "quadrupole_coupling_size_MHz": 19.3, "highest_NQR_line_MHz": 4.14}, "Ir": {"Vzz_1e21_V_per_m2": -14.9, "asymmetry": 0.0, "Vzz_axis": "along c", "isotope": "191Ir", "quadrupole_coupling_size_MHz": 294, "highest_NQR_line_MHz": 147}, "Pd": {"Vzz_1e21_V_per_m2": 1.69, "asymmetry": 0.0, "isotope": "105Pd", "quadrupole_coupling_size_MHz": 26.9, "highest_NQR_line_MHz": 8.07}, "Si": {"Vzz_1e21_V_per_m2": -1.93, "asymmetry": 0.97}}}, "structure": {"cell": {"a": 4.19, "c": 10.201}, "sites": [["La", "2a", 0, 0, 0], ["Ir", "2c", 0, 0.5, 0.25], ["Pd", "2d", 0, 0.5, 0.75], ["Si", "4e", 0, 0, 0.3751]], "relaxed_in": "r²SCAN", "starting_structure": "a calculated one from the Open Quantum Materials Database"}, "ground_state": {"method": "r²SCAN", "program": "our DFT code", "energy_above_hull_meV_per_atom": 72, "magnetic_order": "none"}, "notes_on_the_results": {"notes": ["By Löwdin's projections in our DFT code, Ir's d orbitals hold 8.09 electrons, and dxy + dx²−y² − (dxz + dyz)/2 − dz² is −0.10, with z along the axis of Vzz. These counts move charge from anions to cations, so they compare only between sites with like neighbours, and to about 0.03 electron. A positive imbalance makes Vzz more positive, but uneven p orbitals, which aren't counted, often outweigh it.", "The gradient at Pd is what is left of large parts that cancel. In our repeats of gradients over 0.3 × 10²¹ V/m² that passed our other checks, our DFT code's and VASP's sizes differed by over a quarter at 3 of 36 sites of Pd.", "The gradient at Ir is less sure than the known error says.", "At La, Pd and Si, a coarser mesh of k-points may change the gradient by up to a quarter, or by 0.04 × 10²¹ V/m² where it is small.", "Where the asymmetry is near 1, Vzz's sign and axis say little."]}, "run_times": {"this_property": ["Our DFT code, r²SCAN single point with electric field gradients (5 atoms, 4,608 k-points): 81 s on 4 vCPUs (Intel Xeon).", "Our DFT code, r²SCAN single point with electric field gradients on a coarser k-mesh as a check (5 atoms, 2,025 k-points): 41 s on 4 vCPUs (Intel Xeon).", "Our DFT code, r²SCAN single point (5 atoms, 972 k-points): 14 s on 4 vCPUs (Intel Xeon).", "Together these used 9.1 vCPU-minutes."]}}